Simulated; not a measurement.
{"material": "amorphous Al₅₃B₄₀Si₇ oxide", "nominal_atomic_percent": {"Al": 20.91, "B": 15.78, "O": 60.55, "Si": 2.76}, "how_its_cells_were_made": "The learned potential PET-MAD-S 1.6 cooled 6 melts of about 99 atoms (starting temperature 3400 to 3800 K) at 94 to 100 K/ps, with its pressure corrected to DFT's, to 45% of their starting temperature, and then to 300 K in a few ps. VASP, in r²SCAN+rVV10 without spin, then relaxed each glass's atoms and volume at 0 K. Springs kept the hot anions from pairing. So fast a quench leaves more disorder than a real glass has, and the composition may really crystallise or unmix.", "cell": "Number 6 of 6. One cell's values scatter about the glass's.", "atoms_in_the_cell": {"Al": 20, "B": 16, "O": 60, "Si": 3}, "structure": {"method": "A learned potential's quench, last relaxed in r²SCAN+rVV10 by our DFT code.", "cubic_cell_side_angstrom": 10.551, "positions_angstrom": {"Al": [[5.56, 6.64, 1.27], [8.9, 3.82, 2.65], [7.01, 1.87, 1.34], [2.43, 6.04, 8.18], [0.8, 4.12, 4.45], [2.7, 6.52, 3.73], [2.87, 0.63, 2.89], [1.79, 3.7, 2.11], [4.7, 0.35, 4.99], [0.11, 5.22, 10.2], [1.35, 1.14, 8.73], [7.57, 4.93, 0.5], [8.84, 1.63, 7.44], [8.5, 8.95, 8.13], [3.7, 7.57, 6.36], [2.41, 9.14, 8.91], [6.2, 10.05, 2.95], [8.1, 9.76, 5.49], [7.39, 1.75, 4.4], [3.94, 2.12, 7.78]], "B": [[6.35, 7.73, 6.39], [10.37, 6.95, 8.02], [4.19, 4.61, 6.86], [0.69, 6.6, 5.67], [5.53, 6.98, 4.22], [4.22, 10.18, 7.21], [7.47, 0.09, 9.62], [9.75, 6.36, 1.97], [1.91, 9.8, 0.68], [0.29, 9.95, 6.8], [3.08, 7.6, 0.97], [9.18, 8.37, 2.99], [5.24, 2.89, 3.35], [8.18, 4.07, 8.82], [5.78, 3.99, 8.5], [4.88, 3.97, 1.73]], "O": [[5.42, 4.83, 7.49], [7.39, 8.6, 6.79], [7.34, 0.88, 2.75], [3.86, 10.06, 8.5], [2.95, 0.95, 4.69], [2.29, 8.5, 0.13], [0.08, 3.73, 2.83], [4.21, 7.21, 0.38], [9.52, 9.6, 6.79], [0.74, 0.04, 5.69], [3.31, 5.69, 6.68], [3.91, 9.42, 6.09], [9.06, 4.65, 9.75], [4.5, 10.49, 3.15], [6.53, 7.24, 5.11], [6.91, 4.46, 9.28], [9.87, 7.18, 3.08], [5.21, 2.84, 8.83], [5.8, 4.86, 1.1], [5.57, 2.1, 4.41], [2.66, 7.26, 2.18], [1.69, 0.04, 10.14], [0.67, 5.97, 8.66], [7.14, 6.87, 0.4], [4.86, 0.82, 6.81], [2.35, 1.36, 7.22], [3.75, 3.39, 6.58], [5.81, 6.79, 2.94], [2.15, 4.85, 3.48], [2.7, 2.37, 9.34], [1.79, 7.21, 5.09], [5.45, 2.54, 1.93], [3.15, 4.98, 9.27], [8.29, 3.26, 7.79], [5.3, 7.54, 7.15], [6.95, 0.9, 10.49], [8.07, 3.26, 4.0], [0.14, 7.27, 6.75], [1.03, 9.8, 7.95], [8.86, 8.68, 1.63], [10.36, 1.64, 8.25], [2.33, 2.12, 2.32], [7.97, 0.29, 8.38], [1.95, 10.01, 1.97], [0.18, 5.4, 5.38], [6.41, 10.11, 4.74], [3.58, 3.95, 1.07], [8.66, 5.47, 1.96], [6.28, 9.0, 1.56], [9.41, 7.56, 8.72], [0.97, 2.66, 5.31], [1.28, 4.02, 0.3], [2.7, 7.71, 7.94], [4.74, 4.12, 3.2], [8.8, 9.13, 4.01], [8.23, 1.05, 5.81], [7.68, 9.22, 9.85], [8.03, 3.25, 1.17], [4.2, 7.02, 4.63], [0.03, 6.36, 0.93]], "Si": [[1.74, 1.34, 5.71], [7.55, 8.42, 0.76], [2.8, 3.74, 10.19]]}}, "density": {"method": "The volume that VASP's r²SCAN+rVV10 gave after the learned potential's quench.", "known_error": "It was 4% from the measured density (root mean square) in 45 oxide glasses and dense films.", "g_per_cm3": 2.48}, "thermal_conductivity": {"method": "Calculated by the harmonic theory of Allen and Feldman, in r²SCAN+rVV10 without spin, by our plane-wave PAW DFT code. That relaxed the cell's atoms again at its volume, to 0.003 eV/Å, and found its force constants by perturbation theory, at 500 eV and Γ. They were interpolated to 4×4×4 wavevectors, with the long-ranged forces of the Born charges. A mode's diffusivity sums its couplings to the others by the heat flux, and we gave that sum's delta function a Gaussian's standard deviation of 1.7 meV, which is four spacings of the lower half of the modes. The modes have Bose–Einstein statistics, and the structure is frozen at every temperature. Anharmonicity, the long free paths of sound waves, any electrons' heat and a film's interfaces are left out.", "known_error": "It usually reads low, and it failed its check on films. For about 55 bulk oxide glasses at room temperature, it gave a median 0.8 of the measured value, and 0.65 to 1.1 for eight in ten. About a quarter of those were measured as diffusivities, which we multiplied by our own heat capacities. For 19 oxide and nitride films the median was 0.8 too, but that range was 0.5 to 1.6, and it predicted the changes between one laboratory's films no better than assuming none. In–Zn and In–Ga–Zn oxides read 0.45 to 0.75, and no oxide of Hf or Zr could be checked. Other temperatures are nearly unchecked, and the cold values can be much lower still, as Si₃N₄'s was at 100 K.", "at_300_k_w_per_m_k": 0.882, "along_x_y_and_z_at_300_k_w_per_m_k": [0.838, 0.876, 0.932], "by_temperature_w_per_m_k": {"100 K": 0.389, "150 K": 0.571, "200 K": 0.707, "250 K": 0.807, "300 K": 0.882, "400 K": 0.982, "500 K": 1.04, "600 K": 1.08}}, "dielectric_response": {"method": "Perturbation theory in r²SCAN+rVV10 by our DFT code, on a shifted 2×2×2 mesh, with the ions' part from the harmonic modes at Γ. One soft mode can dominate that part in a cell.", "known_error": "These weren't themselves checked against measurements. In 356 oxide cells both constants were a median 2% above those of a method in VASP, whose static constant erred by about 25% against measured oxides. That one was 1.6 to 1.8 times too high for five of nine films with much La or Zr, and only 0.4 to 0.6 of the four highest measured constants, those of Nb₂O₅, SrTa₂O₆, LaLuO₃ and a bismuth borate.", "electronic_dielectric_constant": 2.42, "static_dielectric_constant": 5.38, "mean_born_charges_e": {"Al": 2.76, "B": 2.14, "O": -1.65, "Si": 3.18}}, "run_times": ["r²SCAN+rVV10 relaxation, perturbation theory with a field and Allen–Feldman sums in our DFT code (99 atoms): 355 s on 16 vCPUs (AMD EPYC)."]}